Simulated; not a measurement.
{"formula": "Sr2ZnInN", "space_group": "P2_1/m", "property": "orbital make-up of the electronic states", "method": {"name": "r²SCAN+rVV10, with Löwdin's projections of the states", "program": "our DFT code", "known_error": "In our tests on 61 crystals, our DFT code and VASP agreed within 0.05 eV on a centre and 1 point on a share nine times in ten, but another choice of orbitals often changes a share by 10 to 60% of itself, and typically moves a centre by 0.1 eV, or by 0.3 for an early metal's d and 0.7 for a metal's p."}, "notes": ["Our DFT code projects the states on free atoms' orbitals, made orthogonal by Löwdin's method, and our own script averages over energy, so counts and shares are approximate.", "A shell's centre is the mean energy of the middle 80% of its filled states, over all its element's atoms, and its marks are the means around their 10% and 90% points. Its count includes its share of the bonds, so a formally empty shell has one too.", "What a shell has below the lowest energy that is counted, as in the 2s bands of N, O and F, is left out, so its count can be short.", "In our tests against measurement (in arXiv:1505.05245 and arXiv:2007.11150), r²SCAN put the d states of Zn and Cd 1.6 to 3.2 eV too high.", "Energies are from the Fermi level, and states are counted down to −12 eV, or −17 for Zn 3d and In 5s. A shell may have gaps between its marks, so its centre is a mean and needn't be a level. Weight in a distant band can pull a mark far out, and the centre too.", "Densities of states are of both spins, and are converged to about 5%, except beside narrow peaks and in dips. Those at the Fermi level are averaged over about 0.1 eV, so beside a steep edge they take in its tail.", "The rest of the states lies in shells that aren't named, such as most elements' outer s, or in no orbital, as between the atoms. Most metals' empty p shells aren't projected on, so their neighbours' counts and shares take in part of that weight.", "The empty d shell of Sr is projected on for the shares, and not for the counts.", "The d shell of Sr is wide enough to take in part of the neighbours' states, so its weight at the Fermi level can be too high.", "These states are calculated without spin–orbit coupling, which would split In 5p."], "values": {"filled_shells": {"Zn 3d": {"electrons_per_atom": 9.9, "centre_eV": -7.32, "lower_mark_eV": -7.5, "upper_mark_eV": -7.2}, "In 5s": {"electrons_per_atom": 1.7, "centre_eV": -5.13, "lower_mark_eV": -7.0, "upper_mark_eV": -2.3}, "In 5p": {"electrons_per_atom": 2.9, "centre_eV": -1.32, "lower_mark_eV": -4.3, "upper_mark_eV": -0.3}, "N 2p": {"electrons_per_atom": 4.8, "centre_eV": -2.19, "lower_mark_eV": -3.9, "upper_mark_eV": -1.1}}, "states_at_the_fermi_level_per_eV_per_atom": 0.33, "mean_states_per_eV_per_atom_in_ranges_from_the_fermi_level": {"−1.5 to 0 eV": 0.46, "−0.3 to 0 eV": 0.31, "0 to 0.3 eV": 0.38, "0 to 1.5 eV": 0.33}, "shares_at_the_fermi_level_percent": {"In 5p": 56, "Sr 4d": 24, "N 2p": 7, "In 5s": 2, "Zn 3d": 1, "the rest": 11}, "states_at_the_fermi_level_per_eV_per_atom_of_its_element": {"Sr 4d": 0.2, "Zn 3d": 0.014, "In 5s": 0.032, "In 5p": 0.94, "N 2p": 0.11}}, "structure": {"cell": {"a": 7.757, "b": 3.84, "c": 9.37, "beta": 114.77}, "sites": [["Sr", "2e", 0.186, 0.25, 0.369], ["Sr", "2e", 0.1867, 0.25, 0.9836], ["Zn", "2e", 0.5554, 0.25, 0.7333], ["In", "2e", 0.6958, 0.25, 0.2769], ["N", "2e", 0.8277, 0.25, 0.8238]], "relaxed_in": "r²SCAN+rVV10", "starting_structure": "a calculated one from the Alexandria database"}, "ground_state": {"method": "r²SCAN+rVV10", "program": "our DFT code", "energy_above_hull_meV_per_atom": 77, "magnetic_order": "none"}, "notes_on_the_results": {"notes": ["Within 1.5 eV of the Fermi level the density of states, per eV and atom and averaged over about 0.1 eV, is highest (0.58) at −0.45 eV. It stays above half of that from −1.43 to +0.53 eV. Within 1.5 eV of the Fermi level it is lowest (0.11) at +0.80 eV."]}, "run_times": {"this_property": ["Our DFT code, r²SCAN+rVV10 single point with density of states, 2 runs (10 atoms, 180 k-points, 1,360-point k-mesh for the density of states): 40 to 46 s each on 16 vCPUs (AMD EPYC).", "Of these, the runs added for the analysis of the shells (methods run: r²SCAN+rVV10) used 12 vCPU-minutes.", "Of these, the runs added for the analysis of the Fermi level (methods run: r²SCAN+rVV10) used 11 vCPU-minutes.", "A calculation may also rest on runs that weren't added for it."]}}